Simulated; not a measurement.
{"formula": "AgAuSb4", "space_group": "P2/m", "property": "Mössbauer parameters", "of": {"nucleus": "197Au"}, "method": {"name": "r²SCAN+rVV10", "program": "dft", "known_error": "Those of linear gold(I) were 11 to 38% too small, and those of square-planar gold(III) up to 1.9 mm/s off, most of all where the measured one is near zero."}, "notes": ["Spin–orbit coupling is left out, which can move the gradients at and beside Au and Sb. In our tests it moved some heavy elements' by next to nothing, and Bi's in Bi₂Se₃ by over half.", "The line was fitted to shifts from −1.47 to +2.45 mm/s, so one outside that range may be further off."], "values": {"sites": {"Au": {"isomer_shift_mm_per_s": null, "quadrupole_splitting_mm_per_s": -0.38, "Vzz_1e21_V_per_m2": -3.6, "asymmetry": 0.11, "Vzz_axis": "at 15° to its shortest bond (to Sb)"}}}, "structure": {"cell": {"a": 5.114, "b": 4.101, "c": 7.087, "beta": 89.99}, "sites": [["Ag", "1a", 0, 0, 0], ["Au", "1f", 0, 0.5, 0.5], ["Sb", "2m", 0.3175, 0, 0.6632], ["Sb", "2n", 0.3171, 0.5, 0.1722]], "relaxed_in": "r²SCAN+rVV10", "starting_structure": "a calculated one from the Open Quantum Materials Database"}, "ground_state": {"method": "r²SCAN+rVV10", "program": "dft", "energy_above_hull_meV_per_atom": 87, "magnetic_order": "none"}, "notes_on_the_results": {"notes": ["The parameters are for atoms at rest. Velocities are for the γ ray of 77.3 keV. The splitting has the sign of eQVzz, for the ground level's tabulated quadrupole moment Q of +547 mb (Stone, IAEA, INDC(NDS)-0833, 2021).", "At Au the isomer shift comes out as +3.25 mm/s.", "At Au, a coarser mesh of k-points changes the quadrupole splitting by 0.02 mm/s.", "By Löwdin's projections in the DFT code, Au's d orbitals hold 9.63 electrons, and dxy + dx²−y² − (dxz + dyz)/2 − dz² is +0.01, with z along the axis of Vzz. These counts move charge from anions to cations, so they compare only between sites with like neighbours, and to about 0.03 electron. A positive imbalance makes Vzz more positive, but uneven p orbitals, which aren't counted, often outweigh it.", "The isomer shift is against a source in Pt, from the density at the nucleus by a straight line that is fitted to the measured shifts of 12 sites. It misses those by nearly a fifth of their range, so the shift isn't given as a value."]}, "run_times": {"this_property": ["r²SCAN+rVV10 single point with electric field gradients (6 atoms, 2,560 k-points): 79 s on 16 vCPUs (Intel Xeon).", "r²SCAN+rVV10 single point with electric field gradients on a coarser k-mesh as a check (6 atoms, 1,300 k-points): 48 s on 4 vCPUs (Intel Xeon).", "r²SCAN+rVV10 single point (6 atoms, 560 k-points): 10 s on 16 vCPUs (AMD EPYC).", "Together these used 27 vCPU-minutes."]}}